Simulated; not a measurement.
{"formula": "MgCo(OH)2Cl2", "space_group": "P3m1", "property": "refractive index and optical absorption", "method": {"name": "r²SCAN+U+rVV10 by independent particles, moved to HSE06's gap, without excitons, local fields, phonons or spin–orbit coupling", "program": "dft", "known_error": "We have no test on magnets, and in our tests on 54 other crystals with direct gaps over 1.2 eV, it missed the refractive index measured below the gap by 3% on average."}, "notes": ["In a magnet one shift for all transitions is crude, and those within an ion's own shell, which colour many such crystals, are missing. Local fields would lower the index and the absorption most for light polarised perpendicular to its layers. In our tests on four layered semiconductors, that index less the one within the layers was 0.2 to 0.6 too high, so a large birefringence may be half the real one, and a small one many times too small or of the wrong sign.", "The onsets share the error of HSE06's gap. In our tests on 44 magnetic insulators of 3d metals, HSE06 missed the measured gap, mostly an edge of absorption, by 0.7 eV on average, and was usually too wide.", "The remaining notes are on the crystal's structure and ground state.", "In our tests on oxides, the gap in r²SCAN with a U missed measured ones by 0.5 eV on average, and was about as often too wide as too narrow.", "r²SCAN+U+rVV10 can choose the wrong magnetic order, or give one to a crystal that really has none."], "caution": "The crystal's structure or ground state is in some doubt; see the notes after the results.", "values": {"refractive_index_at_long_wavelengths": 1.77, "electronic_permittivity": 3.13, "refractive_index_at_589_nm": 1.79, "refractive_index_at_589_nm_by_polarisation": {"across c": 1.79, "along c": 1.8}, "birefringence_at_long_wavelengths": 0.007, "birefringence_at_589_nm": 0.004, "abbe_number": 46, "onset_of_direct_absorption_at_1_per_μm_eV": 4.79, "onset_above_band_gap_eV": 0.22, "onset_of_direct_absorption_at_10_per_μm_eV": 5.52, "direct_absorption_at_589_nm_per_μm": 0, "efficiency_of_an_ideal_solar_cell_0.5_μm_thick_by_direct_absorption_percent": 0.0}, "structure": {"cell": {"a": 3.365, "c": 10.165}, "sites": [["Mg", "1a", 0, 0, 0], ["Co", "1b", "1/3", "2/3", 0.4989], ["O", "1c", "2/3", "1/3", 0.0754], ["O", "1c", "2/3", "1/3", 0.574], ["H", "1c", "2/3", "1/3", 0.1707], ["H", "1c", "2/3", "1/3", 0.6694], ["Cl", "1a", 0, 0, 0.3428], ["Cl", "1b", "1/3", "2/3", 0.8386]], "relaxed_in": "r²SCAN+U+rVV10 (U = 2.3 eV on Co)", "starting_structure": "a calculated one from the Open Quantum Materials Database"}, "ground_state": {"method": "r²SCAN+U+rVV10", "program": "dft", "energy_above_hull_meV_per_atom": 30, "magnetic_order": "ferromagnetic", "kind_of_order_is_decided_in_this_method": false}, "notes_on_the_results": {"notes": ["Every transition is moved up by 1.01 eV, which makes the least direct gap 4.79 eV, as in HSE06. The band gap in HSE06 is 4.57 eV, and without a phonon or the flip of a spin nothing is absorbed between the two.", "The transition across r²SCAN+U+rVV10's least direct gap, at L, is weak: its Kane energy 2|p|²/m is 0.07 eV, as a mean over polarisations (0.10 across c and 0.00 along c). No transition at that point up to 3.0 eV higher has a mean Kane energy of 1 eV.", "Some polarisation reaches 1 per μm at 4.79 eV, and at 5.15 eV all of them do, a spread of 0.37 eV. By axis, it is first reached at 4.79 eV across c and 5.15 eV along c.", "Up to 12 eV, the mean ε₂, smoothed by 0.1 eV, has 5 peaks, of which the lowest in energy and the most prominent are 0.32 at 4.9 eV, 1.8 at 7.4 eV, 2.1 at 8.4 eV and 5.0 at 10.4 eV.", "The remaining notes are on the crystal's structure and ground state.", "The magnetic order is undecided, since the lowest states are too close to rank with confidence."]}, "run_times": {"this_property": ["HSE06 single point (8 atoms, 72 k-points, spin-polarised): 20 s on 16 vCPUs (Intel Xeon).", "r²SCAN+U+rVV10 single point with independent-particle optics (8 atoms, 484 k-points, 57 bands, k·p interpolation between the k-points, spin-polarised): 75 s on 4 vCPUs (Intel Xeon).", "r²SCAN+U+rVV10 single point with independent-particle optics (8 atoms, 484 k-points, 1 k-point for the optics, 19 empty bands, spin-polarised): 86 s on 4 vCPUs (Intel Xeon).", "Together these used 16 vCPU-minutes."]}}